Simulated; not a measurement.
{"formula": "Co2NiCu", "space_group": "R-3m", "property": "magnetic ground state among collinear orders", "method": {"name": "r²SCAN", "program": "dft", "known_error": "On metals of V to Ni other than oxides and halides in our tests, it told rightly whether a magnet has a net moment or is an antiferromagnet in 82 of 96, made strong magnets' net moments 14% too large on average, and gave moments to 13 of 22 that have no magnetic order. Its competing phases and elements may have used any of our builds. Put on one zero, their energies agreed within 0.13 meV per atom in nine of ten, but about one magnetic run in fifty ended in another state."}, "notes": ["The moments are spins alone, and a site's is that within a sphere whose radius is about 0.4 of its atom's shortest bond.", "Moments that are too large can reverse the polarisation's sign, as they do in iron.", "r²SCAN puts the magnetic metals Cr, Fe and Co too low in energy beside many of their compounds, so one that has been made can seem unstable, most of all where that element is among its competing phases.", "In our tests r²SCAN made most magnetic metals' net moments too large, a few by over half. A weak moment can be several times too large, and even a large one may not be real."], "caution": "Some of these results are doubtful; see the notes after them.", "values": {"magnetic_order": "ferromagnetic", "kind_of_order_is_decided_in_this_method": true, "net_moment_μB_per_formula_unit": 4.34, "magnetisation_T": 1.16, "site_moments_μB": {"Co": 1.96, "Ni": 0.74}, "spin_polarisation_at_fermi_level_percent": -68, "list_of_orders": [{"order": "parallel spins", "energy_meV_per_magnetic_atom": 0}, {"order": "spins opposed in none of the Co–Co pairs at 2.46 Å, none of the Co–Ni pairs at 2.47 Å and all of the Co–Co pairs at 4.47 Å", "energy_meV_per_magnetic_atom": 5.1}, {"order": "spins opposed in none of the Co–Co pairs at 2.46 Å, half of the Co–Ni pairs at 2.47 Å and none of the Co–Co pairs at 4.47 Å", "energy_meV_per_magnetic_atom": 57}]}, "structure": {"cell": {"a": 2.464, "c": 24.881}, "sites": [["Co", "6c", 0, 0, 0.2518], ["Ni", "3a", 0, 0, 0], ["Cu", "3b", 0, 0, 0.5]], "relaxed_in": "r²SCAN", "starting_structure": "a calculated one from the Alexandria database"}, "ground_state": {"method": "r²SCAN", "program": "dft", "energy_above_hull_meV_per_atom": 95}, "notes_on_the_results": {"notes": ["By their coarse meshes of k-points, the list's energies can be several meV off.", "The polarisation is averaged over about 0.1 eV, and is negative since it favours the minority spin.", "This is the lowest state found from 12 collinear starts. The list's distances and energies, per Co or Ni atom, are from rougher runs with fewer k-points, on the structure relaxed from parallel spins. With the two compared states relaxed and with the full k-points, the best other state lies 6.8 meV per Co or Ni atom higher. The list leaves out further states, from +66 up."]}}